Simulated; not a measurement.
{"formula": "Rb3OI", "space_group": "P6_3/mmc", "property": "infrared spectrum", "method": {"name": "r²SCAN+rVV10, from the harmonic vibrations at Γ and the Born charges, with the response to a field in r²SCAN", "program": "dft", "known_error": "In our tests of r²SCAN on 200 measured infrared and Raman lines of 41 crystals, half of the frequencies were within 1.6% and nine in ten within 7%, soft ones worst, but no intensity was compared with a measurement."}, "notes": ["By symmetry, the optical modes are 5A1g + 6E1g + 8E2g, seen in Raman spectra alone; 6A2u + 8E1u, seen in infrared spectra alone; and A1u + 2A2g + 6B1g + 2B1u + B2g + 6B2u + 7E2u, seen in neither.", "Only a few kinds of bond are examined in naming a mode's motion, so it may also stretch others.", "The lines are at their harmonic, transverse frequencies. Stability away from Γ wasn't calculated. Intensities are areas, averaged over directions and for a mole of the formula as it's written. A relative one has the largest as 100, and is null where symmetry forbids the line. Brackets give the direction of the field that is absorbed. Only the main shares of the kinetic energy are given.", "The values leave out spin–orbit coupling."], "caution": "The crystal's structure or ground state is in some doubt; see the notes after the results.", "values": {"infrared_active_lines": 14, "strongest_line_cm-1": 214, "its_intensity_km_per_mol": 612, "total_intensity_km_per_mol": 1198, "highest_polar_longitudinal_frequency_cm-1": 305, "lines": [{"frequency_cm-1": 21, "symmetry": "E2u", "relative_intensity": null, "raman_active": false, "kinetic_energy": "Rb 71%, I 27%"}, {"frequency_cm-1": 24, "symmetry": "E1g", "relative_intensity": null, "raman_active": true, "kinetic_energy": "Rb 94%"}, {"frequency_cm-1": 26, "symmetry": "E2g", "relative_intensity": null, "raman_active": true, "kinetic_energy": "Rb 83%, I 17%"}, {"frequency_cm-1": 31, "symmetry": "A2g", "relative_intensity": null, "raman_active": false, "kinetic_energy": "Rb 100%"}, {"frequency_cm-1": 32, "symmetry": "B2g", "relative_intensity": null, "raman_active": false, "kinetic_energy": "Rb 100%"}, {"frequency_cm-1": 34, "symmetry": "E2g", "relative_intensity": null, "raman_active": true, "kinetic_energy": "Rb 66%, I 33%"}, {"frequency_cm-1": 36, "symmetry": "E1u (⊥ c)", "relative_intensity": 0, "raman_active": false, "kinetic_energy": "Rb 90%"}, {"frequency_cm-1": 37, "symmetry": "B2u", "relative_intensity": null, "raman_active": false, "kinetic_energy": "I 73%, Rb 27%"}, {"frequency_cm-1": 38, "symmetry": "B1u", "relative_intensity": null, "raman_active": false, "kinetic_energy": "Rb 100%"}, {"frequency_cm-1": 39, "symmetry": "A1u", "relative_intensity": null, "raman_active": false, "kinetic_energy": "Rb 100%"}, {"frequency_cm-1": 42, "symmetry": "B1g", "relative_intensity": null, "raman_active": false, "kinetic_energy": "I 73%, Rb 26%"}, {"frequency_cm-1": 42, "symmetry": "E2u", "relative_intensity": null, "raman_active": false, "kinetic_energy": "Rb 88%"}, {"frequency_cm-1": 44, "symmetry": "E1u (⊥ c)", "relative_intensity": 0, "raman_active": false, "kinetic_energy": "I 53%, Rb 47%"}, {"frequency_cm-1": 45, "symmetry": "B1g", "relative_intensity": null, "raman_active": false, "kinetic_energy": "I 99%"}, {"frequency_cm-1": 45, "symmetry": "A1g", "relative_intensity": null, "raman_active": true, "kinetic_energy": "I 100%"}, {"frequency_cm-1": 46, "symmetry": "A2u (∥ c)", "relative_intensity": 0, "raman_active": false, "kinetic_energy": "I 97%"}, {"frequency_cm-1": 46, "symmetry": "A2g", "relative_intensity": null, "raman_active": false, "kinetic_energy": "Rb 100%"}, {"frequency_cm-1": 46, "symmetry": "B1u", "relative_intensity": null, "raman_active": false, "kinetic_energy": "Rb 100%"}, {"frequency_cm-1": 47, "symmetry": "E1g", "relative_intensity": null, "raman_active": true, "kinetic_energy": "I 70%, Rb 30%"}, {"frequency_cm-1": 47, "symmetry": "E2g", "relative_intensity": null, "raman_active": true, "kinetic_energy": "I 81%, Rb 19%"}, {"frequency_cm-1": 51, "symmetry": "A2u (∥ c)", "relative_intensity": 3, "raman_active": false, "kinetic_energy": "I 71%, Rb 28%"}, {"frequency_cm-1": 58, "symmetry": "E1u (⊥ c)", "relative_intensity": 1, "raman_active": false, "kinetic_energy": "I 59%, Rb 38%"}, {"frequency_cm-1": 59, "symmetry": "E2u", "relative_intensity": null, "raman_active": false, "kinetic_energy": "I 58%, Rb 41%"}, {"frequency_cm-1": 61, "symmetry": "E2g", "relative_intensity": null, "raman_active": true, "kinetic_energy": "I 51%, Rb 48%"}, {"frequency_cm-1": 62, "symmetry": "E1u (⊥ c)", "relative_intensity": 7, "raman_active": false, "kinetic_energy": "Rb 56%, I 44%"}, {"frequency_cm-1": 64, "symmetry": "B1g", "relative_intensity": null, "raman_active": false, "kinetic_energy": "Rb 68%, I 26%"}, {"frequency_cm-1": 65, "symmetry": "E1g", "relative_intensity": null, "raman_active": true, "kinetic_energy": "Rb 78%, I 22%"}, {"frequency_cm-1": 65, "symmetry": "B2u", "relative_intensity": null, "raman_active": false, "kinetic_energy": "Rb 70%, I 26%"}, {"frequency_cm-1": 68, "symmetry": "E2g", "relative_intensity": null, "raman_active": true, "kinetic_energy": "Rb 82%, I 18%"}, {"frequency_cm-1": 68, "symmetry": "A1g", "relative_intensity": null, "raman_active": true, "kinetic_energy": "Rb 100%"}, {"frequency_cm-1": 70, "symmetry": "A2u (∥ c)", "relative_intensity": 3, "raman_active": false, "kinetic_energy": "Rb 94%"}, {"frequency_cm-1": 72, "symmetry": "B1g", "relative_intensity": null, "raman_active": false, "kinetic_energy": "Rb 97%"}, {"frequency_cm-1": 74, "symmetry": "E2u", "relative_intensity": null, "raman_active": false, "kinetic_energy": "Rb 95%"}, {"frequency_cm-1": 76, "symmetry": "E1g", "relative_intensity": null, "raman_active": true, "kinetic_energy": "Rb 97%"}, {"frequency_cm-1": 81, "symmetry": "E2u", "relative_intensity": null, "raman_active": false, "kinetic_energy": "Rb 89%"}, {"frequency_cm-1": 86, "symmetry": "E1u (⊥ c)", "relative_intensity": 4, "raman_active": false, "kinetic_energy": "Rb 94%"}, {"frequency_cm-1": 88, "symmetry": "E1g", "relative_intensity": null, "raman_active": true, "kinetic_energy": "Rb 97%"}, {"frequency_cm-1": 88, "symmetry": "E2g", "relative_intensity": null, "raman_active": true, "kinetic_energy": "Rb 97%"}, {"frequency_cm-1": 93, "symmetry": "E2g", "relative_intensity": null, "raman_active": true, "kinetic_energy": "Rb 100%"}, {"frequency_cm-1": 97, "symmetry": "E1u (⊥ c)", "relative_intensity": 0, "raman_active": false, "kinetic_energy": "Rb 98%"}, {"frequency_cm-1": 100, "symmetry": "B2u", "relative_intensity": null, "raman_active": false, "kinetic_energy": "Rb 95%"}, {"frequency_cm-1": 113, "symmetry": "A2u (∥ c)", "relative_intensity": 1, "raman_active": false, "kinetic_energy": "Rb 94%"}, {"frequency_cm-1": 119, "symmetry": "A1g", "relative_intensity": null, "raman_active": true, "kinetic_energy": "Rb 97%"}, {"frequency_cm-1": 131, "symmetry": "B2u", "relative_intensity": null, "raman_active": false, "kinetic_energy": "Rb 99%"}, {"frequency_cm-1": 138, "symmetry": "B1g", "relative_intensity": null, "raman_active": false, "kinetic_energy": "Rb 100%"}, {"frequency_cm-1": 140, "symmetry": "A1g", "relative_intensity": null, "raman_active": true, "kinetic_energy": "Rb 100%"}, {"frequency_cm-1": 194, "symmetry": "E2u", "relative_intensity": null, "raman_active": false, "kinetic_energy": "O 84%, Rb 16%", "motion": "stretches Rb–O"}, {"frequency_cm-1": 207, "symmetry": "A2u (∥ c)", "relative_intensity": 62, "raman_active": false, "kinetic_energy": "O 87%", "motion": "stretches Rb–O"}, {"frequency_cm-1": 214, "symmetry": "E1u (⊥ c)", "relative_intensity": 100, "raman_active": false, "kinetic_energy": "O 89%", "motion": "stretches Rb–O"}, {"frequency_cm-1": 225, "symmetry": "E1g", "relative_intensity": null, "raman_active": true, "kinetic_energy": "O 96%", "motion": "stretches Rb–O"}, {"frequency_cm-1": 265, "symmetry": "E2g", "relative_intensity": null, "raman_active": true, "kinetic_energy": "O 95%", "motion": "stretches Rb–O"}, {"frequency_cm-1": 268, "symmetry": "E2u", "relative_intensity": null, "raman_active": false, "kinetic_energy": "O 100%", "motion": "stretches Rb–O"}, {"frequency_cm-1": 276, "symmetry": "B2u", "relative_intensity": null, "raman_active": false, "kinetic_energy": "O 92%", "motion": "stretches Rb–O"}, {"frequency_cm-1": 288, "symmetry": "E1u (⊥ c)", "relative_intensity": 11, "raman_active": false, "kinetic_energy": "O 98%", "motion": "stretches Rb–O"}, {"frequency_cm-1": 291, "symmetry": "A2u (∥ c)", "relative_intensity": 2, "raman_active": false, "kinetic_energy": "O 97%", "motion": "stretches Rb–O"}, {"frequency_cm-1": 299, "symmetry": "B1g", "relative_intensity": null, "raman_active": false, "kinetic_energy": "O 92%", "motion": "stretches Rb–O"}, {"frequency_cm-1": 317, "symmetry": "A1g", "relative_intensity": null, "raman_active": true, "kinetic_energy": "O 97%", "motion": "stretches Rb–O"}, {"frequency_cm-1": 320, "symmetry": "B2u", "relative_intensity": null, "raman_active": false, "kinetic_energy": "O 98%", "motion": "stretches Rb–O"}]}, "structure": {"cell": {"a": 7.791, "c": 19.531}, "sites": [["Rb", "6h", 0.4833, 0.9666, 0.25], ["Rb", "12k", 0.166, 0.332, 0.0812], ["O", "2a", 0, 0, 0], ["O", "4f", "1/3", "2/3", 0.1599], ["I", "2b", 0, 0, 0.25], ["I", "4f", "1/3", "2/3", 0.5854]], "relaxed_in": "r²SCAN+rVV10", "starting_structure": "a calculated one from the Materials Project"}, "ground_state": {"method": "r²SCAN+rVV10", "program": "dft", "energy_above_hull_meV_per_atom": 0, "magnetic_order": "none"}, "notes_on_the_results": {"notes": ["The Born charges, as means over directions and each element's atoms, are 1.17 for Rb, −2.36 for O and −1.16 for I.", "The remaining notes are on the crystal's structure and ground state.", "At its size, the gap in r²SCAN+rVV10 is typically 20 to 40% too narrow, by our tests, and can be under half the real one."]}, "run_times": {"this_property": ["r²SCAN+rVV10 finite-difference Γ-point phonons with their ground state (30 atoms, 32 k-points): 12 min on 16 vCPUs (Intel Xeon).", "r²SCAN DFPT permittivity and Born charges with their ground state (30 atoms, 32 k-points, further k-points of its own for the field's response): 81 s on 16 vCPUs (AMD EPYC).", "Together these used 3.5 vCPU-hours."]}}